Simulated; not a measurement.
{"material": "amorphous SiO₂/largely crystalline HfO₂ with an oxide layer of 75% Mg and 25% Zr", "family": "dipole layers between amorphous silica and largely crystalline hafnia", "design": {"dopant": "Zr", "codopant": "Mg", "share": 75}, "added_cations_1e14_per_cm2": {"Mg": 5.44, "Zr": 1.81}, "method": "Learned potentials made this structure. NEP89 quenched the two films, and PET-MAD relaxed them, and then, with every mass set to 25 u, melted the middle of the stack at 5000 K, held it at 3200 K for 4.5 ps, cooled it to 1400 K in 9 ps and then to 100 K, and relaxed it. r²SCAN at 500 eV (PAW, Γ point, dipole correction) then relaxed it for up to 12 steps, towards 0.12 eV/Å. Atoms tagged 0 stayed where the potentials put them, and those tagged 2 moved as one body. The undoped stacks' and crystalline oxides' values were calculated beforehand in the DFT code, with the same PAW files. A threshold shift is the vacuum step of a blank, which is the same stack with a layer of HfO₂, less this stack's.", "check_against_measurements": "This method missed its check: for six elements, differences between mean shifts were 0.32 V off, where 0.25 was allowed and predicting no change gives 0.44. That supports a large change's direction, and not its size. The other quantities are unchecked. No measured shift was compared for Zr.", "limits": "There is no silicon channel, gate metal or fixed charge, and the layer was put at the interface by hand. The potentials have no explicit long-range electrostatics. PET-MAD's energies favour large dipoles more than r²SCAN's do, so it probably exaggerates differences between layers. The slab's free faces can set its gap. The melt's height is fixed by an assumed volume for each oxide, which the added thickness mostly repeats.", "note": "This is one small glass. Its step scatters from glass to glass by 0.6 to 1.2 V, depending on the layer, so only the mean of many is a prediction. A state's shares are as the DFT code divides it among the atoms, and another division would give other shares.", "zero_of_the_shifts": "The blank only adds HfO₂ to HfO₂, which should shift nothing, yet its vacuum step lies 0.26 ± 0.05 V from that of the stack with no layer, for an unknown cause. So the zero of these shifts is unsure by about that much, and those from the blank were mostly more negative than the measured ones. This layer's mean shift is negative from the blank and positive from the stack with no layer, so the calculation doesn't show which way it moves a threshold.", "threshold_shift_of_all_cells_V": {"mean": -0.155, "standard_error": 0.074, "cells": 128, "mean_from_the_stack_with_no_layer": 0.11}, "r2SCAN": {"vacuum_step_hafnia_less_silica_eV": -1.531, "slab_gap_eV": 3.971, "highest_filled_state_shares": {"O": 0.94, "Si": 0.03, "Hf": 0.0, "Zr": 0.0, "Mg": 0.02}, "lowest_empty_state_shares": {"O": 0.43, "Si": 0.01, "Hf": 0.45, "Zr": 0.01, "Mg": 0.1}, "threshold_shift_V": -0.087, "largest_force_left_eV_per_angstrom": 0.085, "dopants": {"Mg": {"effective_coordination_number": 3.94, "oxygen_bond_angstrom": 1.984, "share_of_its_oxygens_on_Si": 0.67, "share_of_its_oxygens_on_Hf": 0.39}, "Zr": {"effective_coordination_number": 4.55, "oxygen_bond_angstrom": 2.044, "share_of_its_oxygens_on_Si": 0.5, "share_of_its_oxygens_on_Hf": 0.6}}, "Si_O_Si_bridges": 41, "oxygens_on_one_Si": 14, "O_O_bonds": 0}, "structure_from_the_learned_potentials": {"cell_angstrom": [10.5, 10.5, 29.0], "elements": "O O O O O O Si Si O Si Si O Si Si O O O Si O O O O O Si O Si O O O O O O Si O O Si Si Si O Si O O O O Si O O O Si O O Si Si Si O Si O O O Si O Si O O O Si O O O Si O O O Hf O Hf O O Hf O O O O O Hf Hf O O O O O O Hf O Hf O O O O Hf O O O O O O Hf Hf Hf Hf O O Hf O O O Hf Hf O O O Hf O O O Hf Hf Hf O Hf O O O Hf Hf O O Hf O O O O O Hf O O O Zr Mg Mg O Mg O Mg O O O Mg O Zr O Mg", "tags": "010010110101110000001111100001100101110110010101000011100010001111111111211221122212122212112112111122211112121122222122212122222121121112112111111111111111111111", "positions_angstrom": [[6.141, 8.973, 7.766], [0.016, 3.188, 12.373], [9.391, 1.949, 9.526], [10.166, 5.298, 6.72], [0.684, 7.717, 10.364], [6.963, 2.756, 8.878], [8.334, 3.184, 9.661], [9.477, 8.873, 13.976], [1.742, 6.793, 5.948], [4.891, 8.872, 10.828], [8.683, 5.002, 7.326], [8.615, 0.342, 11.541], [8.926, 3.255, 12.666], [3.445, 8.701, 13.432], [5.403, 3.307, 6.921], [3.148, 7.397, 8.125], [1.824, 9.548, 8.449], [3.17, 6.574, 6.72], [3.683, 3.306, 8.898], [4.172, 9.455, 9.515], [6.43, 9.281, 11.15], [8.667, 2.248, 13.903], [8.808, 6.975, 11.721], [3.461, 3.424, 10.537], [4.903, 7.269, 10.633], [0.199, 6.823, 6.47], [8.494, 9.266, 7.042], [4.538, 7.1, 5.992], [6.724, 8.22, 5.471], [3.988, 2.236, 11.403], [1.902, 3.877, 10.754], [7.877, 6.436, 7.105], [0.592, 8.653, 9.036], [0.582, 5.816, 12.072], [10.077, 9.801, 9.519], [9.03, 0.419, 9.968], [10.444, 7.264, 11.741], [5.994, 4.955, 14.519], [7.638, 0.006, 9.28], [7.745, 5.931, 12.366], [4.581, 5.639, 14.939], [3.407, 5.007, 6.972], [8.854, 4.558, 8.899], [1.17, 1.335, 15.163], [5.357, 8.448, 6.409], [8.601, 4.77, 13.112], [4.016, 9.436, 6.751], [3.654, 1.709, 14.711], [8.147, 7.855, 6.26], [7.968, 3.675, 6.641], [6.979, 1.038, 6.933], [7.304, 10.127, 7.754], [2.558, 0.485, 15.016], [5.348, 5.763, 10.383], [6.919, 4.836, 15.902], [4.506, 4.257, 7.887], [0.11, 7.644, 7.872], [5.345, 5.358, 8.801], [6.785, 6.248, 13.697], [3.329, 9.028, 8.199], [9.567, 7.525, 5.492], [6.842, 2.643, 7.269], [8.087, 3.171, 11.264], [6.296, 0.537, 13.111], [3.992, 9.358, 12.048], [7.287, 10.165, 12.207], [4.224, 4.846, 11.142], [2.846, 7.266, 13.206], [6.776, 5.545, 11.117], [1.164, 4.308, 12.126], [0.013, 8.549, 12.758], [4.689, 8.687, 14.496], [10.31, 3.579, 23.528], [3.137, 9.364, 18.188], [10.32, 5.253, 19.747], [10.308, 10.27, 22.002], [5.059, 9.151, 21.715], [1.324, 0.03, 18.015], [5.064, 6.817, 19.377], [5.058, 6.429, 21.516], [5.059, 3.9, 21.706], [6.807, 3.58, 23.525], [4.95, 0.121, 18.13], [8.558, 9.155, 21.709], [5.164, 1.516, 19.486], [6.808, 5.018, 21.996], [10.311, 6.386, 23.467], [10.306, 1.136, 23.479], [6.934, 2.599, 19.26], [1.558, 9.15, 21.71], [4.972, 2.82, 17.598], [3.303, 5.296, 19.879], [1.558, 7.677, 23.099], [4.767, 8.127, 17.662], [3.314, 4.021, 18.306], [8.559, 3.904, 21.713], [7.931, 9.13, 13.361], [10.305, 7.799, 19.812], [6.516, 0.165, 16.179], [6.623, 9.435, 17.783], [5.066, 1.178, 21.518], [8.558, 6.432, 21.513], [3.306, 8.826, 23.529], [3.236, 10.347, 16.34], [3.306, 7.815, 19.676], [10.3, 2.548, 19.474], [6.654, 4.166, 17.979], [1.558, 2.43, 23.104], [8.644, 6.532, 19.381], [5.058, 7.679, 23.102], [2.185, 4.228, 13.388], [8.567, 5.075, 17.782], [10.311, 5.016, 21.996], [3.309, 6.383, 23.471], [1.563, 6.427, 21.513], [10.307, 8.827, 23.526], [3.308, 10.264, 22.001], [10.342, 9.133, 18.327], [6.808, 6.386, 23.47], [6.809, 8.828, 23.528], [8.56, 1.184, 21.518], [1.558, 1.436, 19.424], [1.56, 3.897, 21.709], [6.82, 5.27, 19.763], [3.31, 3.577, 23.526], [3.31, 5.016, 21.996], [8.558, 7.682, 23.098], [5.06, 2.432, 23.1], [3.311, 1.135, 23.47], [8.604, 1.265, 19.282], [1.555, 1.177, 21.521], [6.822, 0.098, 19.816], [6.897, 7.768, 19.177], [6.809, 10.27, 22.003], [10.457, 3.861, 17.888], [1.549, 8.03, 17.856], [4.989, 5.373, 17.92], [8.559, 2.432, 23.105], [6.86, 7.94, 16.153], [8.937, 2.235, 17.371], [6.813, 1.137, 23.478], [1.645, 5.225, 17.868], [3.182, 0.051, 19.877], [1.571, 6.633, 19.386], [9.411, 7.435, 14.746], [5.744, 3.67, 13.659], [9.68, 10.102, 15.0], [9.635, 1.633, 15.512], [6.395, 9.594, 14.613], [4.936, 1.999, 13.047], [9.158, 7.516, 17.586], [3.587, 5.551, 13.19], [0.044, 3.569, 15.855], [4.84, 1.169, 16.339], [10.25, 0.03, 19.91], [2.36, 9.83, 13.93], [3.395, 2.597, 19.725], [1.781, 3.174, 14.932], [8.583, 10.149, 17.972], [8.263, 6.578, 16.036], [1.783, 2.738, 17.781], [4.897, 7.333, 15.857]]}, "structure_after_r2SCAN": {"cell_angstrom": [10.5, 10.5, 29.0], "elements": "O O O O O O Si Si O Si Si O Si Si O O O Si O O O O O Si O Si O O O O O O Si O O Si Si Si O Si O O O O Si O O O Si O O Si Si Si O Si O O O Si O Si O O O Si O O O Si O O O Hf O Hf O O Hf O O O O O Hf Hf O O O O O O Hf O Hf O O O O Hf O O O O O O Hf Hf Hf Hf O O Hf O O O Hf Hf O O O Hf O O O Hf Hf Hf O Hf O O O Hf Hf O O Hf O O O O O Hf O O O Zr Mg Mg O Mg O Mg O O O Mg O Zr O Mg", "tags": "010010110101110000001111100001100101110110010101000011100010001111111111211221122212122212112112111122211112121122222122212122222121121112112111111111111111111111", "positions_angstrom": [[6.141, 8.973, 7.766], [-0.022, 3.211, 12.316], [9.391, 1.949, 9.526], [10.166, 5.298, 6.72], [0.717, 7.726, 10.357], [6.963, 2.756, 8.878], [8.333, 3.183, 9.649], [9.463, 8.904, 13.937], [1.742, 6.793, 5.948], [4.892, 8.864, 10.819], [8.683, 5.002, 7.326], [8.607, 0.339, 11.53], [8.893, 3.29, 12.63], [3.379, 8.749, 13.379], [5.403, 3.307, 6.921], [3.148, 7.397, 8.125], [1.824, 9.548, 8.449], [3.17, 6.574, 6.72], [3.683, 3.306, 8.898], [4.172, 9.455, 9.515], [6.441, 9.243, 11.127], [8.623, 2.276, 13.854], [8.807, 7.016, 11.665], [3.435, 3.429, 10.523], [4.862, 7.257, 10.662], [0.199, 6.823, 6.47], [8.494, 9.266, 7.042], [4.538, 7.1, 5.992], [6.724, 8.22, 5.471], [3.93, 2.226, 11.382], [1.882, 3.91, 10.712], [7.877, 6.436, 7.105], [0.592, 8.653, 9.036], [0.547, 5.832, 12.041], [10.077, 9.801, 9.519], [9.034, 0.418, 9.963], [10.444, 7.294, 11.717], [5.97, 4.987, 14.409], [7.638, 0.006, 9.28], [7.746, 5.972, 12.305], [4.548, 5.662, 14.8], [3.407, 5.007, 6.972], [8.854, 4.558, 8.899], [1.128, 1.412, 15.067], [5.357, 8.448, 6.409], [8.597, 4.815, 13.064], [4.016, 9.436, 6.751], [3.624, 1.772, 14.616], [8.147, 7.855, 6.26], [7.968, 3.675, 6.641], [6.979, 1.038, 6.933], [7.304, 10.127, 7.754], [2.514, 0.567, 14.914], [5.336, 5.764, 10.373], [6.863, 4.891, 15.81], [4.506, 4.257, 7.887], [0.11, 7.644, 7.872], [5.345, 5.358, 8.801], [6.772, 6.295, 13.622], [3.329, 9.028, 8.199], [9.567, 7.525, 5.492], [6.842, 2.643, 7.269], [8.047, 3.181, 11.242], [6.259, 0.534, 13.05], [4.0, 9.386, 12.024], [7.273, 10.166, 12.174], [4.215, 4.842, 11.128], [2.736, 7.333, 13.142], [6.782, 5.566, 11.067], [1.128, 4.326, 12.078], [-0.006, 8.596, 12.713], [4.604, 8.694, 14.46], [10.243, 3.686, 23.406], [3.067, 9.449, 18.079], [10.256, 5.351, 19.632], [10.241, 10.377, 21.881], [4.992, 9.258, 21.593], [1.251, 0.123, 17.898], [4.989, 6.898, 19.257], [4.991, 6.536, 21.394], [4.992, 4.007, 21.584], [6.74, 3.687, 23.403], [4.893, 0.193, 18.028], [8.491, 9.262, 21.588], [5.1, 1.6, 19.364], [6.742, 5.125, 21.874], [10.244, 6.493, 23.346], [10.239, 1.243, 23.358], [6.871, 2.681, 19.152], [1.491, 9.257, 21.589], [4.912, 2.895, 17.494], [3.246, 5.393, 19.756], [1.491, 7.784, 22.978], [4.701, 8.203, 17.565], [3.253, 4.107, 18.197], [8.492, 4.012, 21.592], [7.914, 9.148, 13.341], [10.235, 7.899, 19.698], [6.461, 0.214, 16.076], [6.561, 9.508, 17.678], [4.999, 1.286, 21.397], [8.492, 6.539, 21.391], [3.239, 8.933, 23.408], [3.174, 10.427, 16.244], [3.233, 7.909, 19.567], [10.24, 2.644, 19.365], [6.595, 4.24, 17.872], [1.492, 2.538, 22.982], [8.577, 6.628, 19.268], [4.991, 7.786, 22.98], [2.153, 4.266, 13.333], [8.506, 5.159, 17.679], [10.244, 5.123, 21.874], [3.242, 6.49, 23.35], [1.496, 6.534, 21.392], [10.24, 8.934, 23.405], [3.242, 10.371, 21.88], [10.271, 9.219, 18.205], [6.741, 6.493, 23.349], [6.742, 8.935, 23.406], [8.493, 1.291, 21.397], [1.491, 1.527, 19.304], [1.494, 4.004, 21.588], [6.748, 5.355, 19.644], [3.243, 3.684, 23.405], [3.243, 5.123, 21.875], [8.491, 7.789, 22.976], [4.993, 2.539, 22.979], [3.244, 1.242, 23.349], [8.54, 1.353, 19.173], [1.488, 1.284, 21.4], [6.758, 0.19, 19.703], [6.828, 7.849, 19.079], [6.742, 10.377, 21.882], [10.387, 3.949, 17.785], [1.48, 8.115, 17.743], [4.925, 5.46, 17.786], [8.492, 2.539, 22.983], [6.797, 7.982, 16.06], [8.862, 2.328, 17.285], [6.746, 1.244, 23.357], [1.581, 5.312, 17.758], [3.121, 0.151, 19.756], [1.501, 6.728, 19.264], [9.407, 7.46, 14.687], [5.796, 3.683, 13.565], [9.678, 10.125, 14.972], [9.593, 1.666, 15.455], [6.322, 9.588, 14.545], [4.932, 2.027, 12.983], [9.086, 7.603, 17.482], [3.507, 5.633, 13.095], [-0.026, 3.629, 15.768], [4.792, 1.238, 16.239], [10.188, 0.124, 19.79], [2.315, 9.909, 13.835], [3.335, 2.696, 19.615], [1.724, 3.256, 14.89], [8.518, 10.242, 17.862], [8.206, 6.626, 15.94], [1.721, 2.824, 17.671], [4.835, 7.328, 15.795]]}, "run_times": ["melt and quench of 2 cells with the learned potential PET-MAD, 64 runs (162 atoms): 2,016 to 4,498 s each on 4 vCPUs (AMD EPYC, Intel Xeon).", "r²SCAN relaxation, 128 runs (162 atoms): 100 to 1,011 s each on 16 vCPUs (AMD EPYC, Intel Xeon).", "HSE06 single point, 4 runs (162 atoms): 415 to 846 s each on 16 vCPUs (AMD EPYC, Intel Xeon)."]}